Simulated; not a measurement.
{"formula": "MgS", "space_group": "R3m", "property": "electronic permittivity and Born charges", "method": {"name": "HSE06 perturbation theory, with the ions held, on the structure from r²SCAN", "program": "dft", "known_error": "In our tests of HSE06 on 19 crystals without moments, the electronic permittivity was typically 2% from the measured one, and at worst 35% too low."}, "notes": ["The indices and the reflectance, at normal incidence, hold well below the gap and above the vibrations, and the polarisability is by Clausius and Mossotti's relation. A single permittivity is a mean over directions, and the single index and the reflectance follow from the mean electronic permittivity. The principal indices are listed lowest first, and the birefringence is their spread.", "Tensors have x along a and y in the plane of a and b, and a Born tensor is that of the atom at its site's listed position, with a row for each direction of the field. An element's sites are numbered in the structure's order.", "The structure's stability wasn't tested in HSE06.", "The remaining notes are on the crystal's structure and ground state.", "The gap in r²SCAN is typically 20 to 30% too narrow, by our tests."], "caution": "Some of these results are doubtful; see the notes after them.", "values": {"electronic_permittivity": 3.74, "refractive_index": 1.93, "principal_refractive_indices": [1.93, 1.93, 1.944], "birefringence": 0.014, "reflectance_below_the_gap": 0.101, "electronic_polarisability_Å3_per_formula_unit": 5.17, "electronic_permittivity_tensor": [[3.72, 0, 0], [0, 3.72, 0], [0, 0, 3.78]], "born_charges_e": [{"site": "Mg1", "mean": 1.9, "tensor": [[1.91, 0, 0], [0, 1.91, 0], [0, 0, 1.89]]}, {"site": "Mg2", "mean": 1.92, "tensor": [[1.89, 0, 0], [0, 1.89, 0], [0, 0, 1.98]]}, {"site": "Mg3", "mean": 1.91, "tensor": [[1.89, 0, 0], [0, 1.89, 0], [0, 0, 1.95]]}, {"site": "S1", "mean": -1.91, "tensor": [[-1.89, 0, 0], [0, -1.89, 0], [0, 0, -1.95]]}, {"site": "S2", "mean": -1.91, "tensor": [[-1.89, 0, 0], [0, -1.89, 0], [0, 0, -1.95]]}, {"site": "S3", "mean": -1.91, "tensor": [[-1.9, 0, 0], [0, -1.9, 0], [0, 0, -1.92]]}]}, "measured": ["Measured on MgS (rock-salt, Fm-3m): electronic permittivity 5.11.", "Measured on MgS (Fm-3m): refractive index 2.268 (at 589 nm, 298 K).", "Measured on MgS (Fm-3m): refractive index 2.271 (at 589 nm, 298 K).", "Measured on MgS (B1, Fm-3m): refractive index 2.271 (at 589 nm)."], "structure": {"cell": {"a": 4.019, "c": 29.198}, "sites": [["Mg", "3a", 0, 0, 0], ["Mg", "3a", 0, 0, 0.2217], ["Mg", "3a", 0, 0, 0.4442], ["S", "3a", 0, 0, 0.084], ["S", "3a", 0, 0, 0.306], ["S", "3a", 0, 0, 0.5282]], "relaxed_in": "r²SCAN", "starting_structure": "a calculated one from the Alexandria database"}, "ground_state": {"method": "r²SCAN", "program": "dft", "energy_above_hull_meV_per_atom": 26, "magnetic_order": "none"}, "notes_on_the_results": {"notes": ["Those differ slightly, which adds to the error of any difference between the runs, and can by itself fail a check.", "The field's first k-mesh was too coarse, so HSE06's response is from a finer one.", "The remaining notes are on the crystal's structure and ground state.", "The crystal lies 26 meV per atom above another structure of this formula, a measured one (COD 9008672) in space group Fm-3m."]}, "run_times": {"this_property": ["HSE06 single point (6 atoms, 25 k-points): 7 s on 16 vCPUs (AMD EPYC).", "HSE06 DFPT permittivity and Born charges with their ground state (6 atoms, 25 k-points): 2.5 min on 16 vCPUs (AMD EPYC).", "HSE06 DFPT permittivity and Born charges with their ground state (6 atoms, 100 k-points, further k-points of its own for the field's response): 65 s on 16 vCPUs (AMD EPYC).", "Together these used 60 vCPU-minutes."]}}